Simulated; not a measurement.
{"formula": "Cu2O", "space_group": "Fd-3m", "property": "lattice thermal conductivity", "of": {"temperature_K": 300}, "method": {"name": "harmonic phonons by finite displacements in r²SCAN", "program": "Our DFT code for the forces and phonopy 4.13 for the interpolation, with our own scripts for the force constants and sums", "known_error": "In our tests of r²SCAN, 11 of 136 crystals with a measured structure had an imaginary mode, and in 7 crystals whose lowest mode was at 20i to 73i cm⁻¹, VASP's lay within 9 cm⁻¹ of it."}, "notes": ["The remaining notes are on the crystal's structure and ground state.", "r²SCAN binds monovalent Cu in oxides too weakly against divalent Cu and the metal, by about 0.1 eV for each Cu atom in our test against measurement. So it makes Cu₂O unstable against CuO and Cu, though the real one is stable.", "r²SCAN puts Cu's and Ag's filled d levels too high, so such a compound's gap is typically 0.8 to 1.5 eV too narrow, and can close."], "caution": "Some of these results are doubtful; see the notes after them.", "values": {"conductivity_W_per_m_K": null}, "structure": {"origin_choice": 2, "cell": {"a": 8.374}, "sites": [["Cu", "16c", 0, 0, 0], ["O", "8a", 0.125, 0.125, 0.125]], "relaxed_in": "r²SCAN", "starting_structure": "a calculated one from the Open Quantum Materials Database"}, "ground_state": {"method": "r²SCAN", "program": "our DFT code", "energy_above_hull_meV_per_atom": 241, "magnetic_order": "none"}, "notes_on_the_results": {"notes": ["No conductivity was calculated, since the Boltzmann equation needs every phonon to be real.", "There are imaginary modes at 5 of the 6 wavevectors that were calculated. The lowest calculated mode is 27i cm⁻¹ at X. It has 78% of its kinetic energy on Cu and 22% on O, and moves the atoms mostly across the wavevector. O moves furthest. So the crystal would distort at 0 K, unless zero-point motion prevents it. Heat can make such a structure stable, which harmonic phonons can't show.", "The remaining notes are on the crystal's structure and ground state.", "Another structure of this formula, a measured one (COD 9007497) in space group Pn-3m, lies 215 meV per atom below the crystal."]}, "run_times": {"this_property": ["Our DFT code, r²SCAN single point, 3 runs (6 atoms, 256 k-points): 6 to 33 s each on 4 vCPUs (AMD EPYC), summing to 63 s.", "Our DFT code, r²SCAN single point, 12 runs: from 16 s (12 atoms, 128 k-points) to 37 s (24 atoms, 64 k-points) on 16 vCPUs (AMD EPYC), summing to 5.5 min.", "Our DFT code, r²SCAN DFPT permittivity and Born charges with their ground state (6 atoms, 6×6×6 k-mesh, further k-points of its own for the field's response): 36 s on 4 vCPUs (AMD EPYC).", "phonopy, phonon spectrum and thermal properties from given force constants (6 atoms): 3 s on 4 vCPUs (Intel Xeon).", "phonopy, phonon density of states from given force constants (6 atoms): 2 s on 4 vCPUs (Intel Xeon).", "Together these used 95 vCPU-minutes."]}}